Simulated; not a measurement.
{"series": "exchange with a surface group, as the crystal changes (reaction: Si₂H₆(g) + H* → Si₂H₅* + H₂(g); face: (001)-2×1; cover of the other sites: H)", "what_changes": "the crystal", "about": "These values are gathered from the members' own records, and the series may have further members that aren't given here. A pair of members is compared in the methods that have both. The methods disagree on it if two put it in opposite orders, each by more than any stated margin, and it's otherwise too close to tell if one is within that margin. Signs are counted likewise. A percentage is null where the mean size is within the margin. Agreement between methods doesn't show that they're right.", "quantities": [{"quantity": "the barrier from the lowest earlier minimum on the surface to the saddle, in eV", "methods_and_checks": ["Plane-wave PAW DFT on slabs in the DFT code, with no zero-point terms. A learned potential proposed the structures, r²SCAN+rVV10 converged them, and any other method is a single point on those. This sort of step hasn't been checked against measurements. Where 17 of our saddles' energies from the gas were set against experiments, mostly for small molecules on silicon and metals, r²SCAN+rVV10 was off by 0.38 eV on average (70% of their mean size), and too low in 16. On the same structures the error was 0.30 eV (55%) in rev-vdW-DF2, 0.28 eV (51%) in RPBE. RPBE has no dispersion term, so can put a state that dispersion binds, as it does a large adsorbed molecule, far too high. The methods' agreement is therefore also counted without it. A value “on a cluster” is a hybrid's on the slab, corrected to the named method on a cluster that is cut from it, and so isn't independent of that hybrid's."], "members": [{"member": "Ge, at a surface Ge atom", "r²SCAN+rVV10": 2.19, "CCSD(T) on a cluster": 2.41, "HSE06-D3(BJ)": 2.26, "rev-vdW-DF2": 2.09, "RPBE": 1.93, "ωB97M-V": 2.34}, {"member": "Si, at a surface Si atom", "r²SCAN+rVV10": 2.18, "CCSD(T) on a cluster": 2.4, "HSE06-D3(BJ)": 2.25, "rev-vdW-DF2": 2.08, "RPBE": 1.91, "ωB97M-V": 2.33}], "agreement": {"margin": 0.03, "all methods but CCSD(T) on a cluster and RPBE": {"on_each_member's_sign": {"agree": 2, "disagree": 0}, "on_each_pair's_order": {"agree": 0, "disagree": 0, "too_close_to_tell": 1}}, "all methods": {"on_each_member's_sign": {"agree": 2, "disagree": 0}, "on_each_pair's_order": {"agree": 0, "disagree": 0, "too_close_to_tell": 1}}, "HSE06-D3(BJ) against r²SCAN+rVV10": {"on_each_member's_sign": {"agree": 2, "disagree": 0}, "on_each_pair's_order": {"agree": 0, "disagree": 0, "too_close_to_tell": 1}, "mean_difference": 0.07, "mean_absolute_difference_as_percent_of_the_mean_size": 3.2, "mean_absolute_difference_in_changes_between_members_as_percent_of_their_mean_size": null}, "rev-vdW-DF2 against r²SCAN+rVV10": {"on_each_member's_sign": {"agree": 2, "disagree": 0}, "on_each_pair's_order": {"agree": 0, "disagree": 0, "too_close_to_tell": 1}, "mean_difference": -0.1, "mean_absolute_difference_as_percent_of_the_mean_size": 4.6, "mean_absolute_difference_in_changes_between_members_as_percent_of_their_mean_size": null}, "ωB97M-V against r²SCAN+rVV10": {"on_each_member's_sign": {"agree": 2, "disagree": 0}, "on_each_pair's_order": {"agree": 0, "disagree": 0, "too_close_to_tell": 1}, "mean_difference": 0.15, "mean_absolute_difference_as_percent_of_the_mean_size": 6.9, "mean_absolute_difference_in_changes_between_members_as_percent_of_their_mean_size": null}, "CCSD(T) on a cluster against r²SCAN+rVV10": {"on_each_member's_sign": {"agree": 2, "disagree": 0}, "on_each_pair's_order": {"agree": 0, "disagree": 0, "too_close_to_tell": 1}, "mean_difference": 0.22, "mean_absolute_difference_as_percent_of_the_mean_size": 10.1, "mean_absolute_difference_in_changes_between_members_as_percent_of_their_mean_size": null}, "RPBE against r²SCAN+rVV10": {"on_each_member's_sign": {"agree": 2, "disagree": 0}, "on_each_pair's_order": {"agree": 0, "disagree": 0, "too_close_to_tell": 1}, "mean_difference": -0.265, "mean_absolute_difference_as_percent_of_the_mean_size": 12.1, "mean_absolute_difference_in_changes_between_members_as_percent_of_their_mean_size": null}}}, {"quantity": "the largest rise on the whole way from the reactants to the products, any desorption included, in eV", "methods_and_checks": ["Plane-wave PAW DFT on slabs in the DFT code, with no zero-point terms. A learned potential proposed the structures, r²SCAN+rVV10 converged them, and any other method is a single point on those. This sort of step hasn't been checked against measurements. Where 17 of our saddles' energies from the gas were set against experiments, mostly for small molecules on silicon and metals, r²SCAN+rVV10 was off by 0.38 eV on average (70% of their mean size), and too low in 16. On the same structures the error was 0.30 eV (55%) in rev-vdW-DF2, 0.28 eV (51%) in RPBE. RPBE has no dispersion term, so can put a state that dispersion binds, as it does a large adsorbed molecule, far too high. The methods' agreement is therefore also counted without it. A value “on a cluster” is a hybrid's on the slab, corrected to the named method on a cluster that is cut from it, and so isn't independent of that hybrid's."], "members": [{"member": "Ge, at a surface Ge atom", "r²SCAN+rVV10": 2.19, "CCSD(T) on a cluster": 2.41, "HSE06-D3(BJ)": 2.26, "rev-vdW-DF2": 2.09, "RPBE": 2.29, "ωB97M-V": 2.34}, {"member": "Si, at a surface Si atom", "r²SCAN+rVV10": 2.18, "CCSD(T) on a cluster": 2.4, "HSE06-D3(BJ)": 2.25, "rev-vdW-DF2": 2.08, "RPBE": 2.3, "ωB97M-V": 2.33}], "agreement": {"margin": 0.03, "all methods but CCSD(T) on a cluster and RPBE": {"on_each_member's_sign": {"agree": 2, "disagree": 0}, "on_each_pair's_order": {"agree": 0, "disagree": 0, "too_close_to_tell": 1}}, "all methods": {"on_each_member's_sign": {"agree": 2, "disagree": 0}, "on_each_pair's_order": {"agree": 0, "disagree": 0, "too_close_to_tell": 1}}, "HSE06-D3(BJ) against r²SCAN+rVV10": {"on_each_member's_sign": {"agree": 2, "disagree": 0}, "on_each_pair's_order": {"agree": 0, "disagree": 0, "too_close_to_tell": 1}, "mean_difference": 0.07, "mean_absolute_difference_as_percent_of_the_mean_size": 3.2, "mean_absolute_difference_in_changes_between_members_as_percent_of_their_mean_size": null}, "rev-vdW-DF2 against r²SCAN+rVV10": {"on_each_member's_sign": {"agree": 2, "disagree": 0}, "on_each_pair's_order": {"agree": 0, "disagree": 0, "too_close_to_tell": 1}, "mean_difference": -0.1, "mean_absolute_difference_as_percent_of_the_mean_size": 4.6, "mean_absolute_difference_in_changes_between_members_as_percent_of_their_mean_size": null}, "ωB97M-V against r²SCAN+rVV10": {"on_each_member's_sign": {"agree": 2, "disagree": 0}, "on_each_pair's_order": {"agree": 0, "disagree": 0, "too_close_to_tell": 1}, "mean_difference": 0.15, "mean_absolute_difference_as_percent_of_the_mean_size": 6.9, "mean_absolute_difference_in_changes_between_members_as_percent_of_their_mean_size": null}, "CCSD(T) on a cluster against r²SCAN+rVV10": {"on_each_member's_sign": {"agree": 2, "disagree": 0}, "on_each_pair's_order": {"agree": 0, "disagree": 0, "too_close_to_tell": 1}, "mean_difference": 0.22, "mean_absolute_difference_as_percent_of_the_mean_size": 10.1, "mean_absolute_difference_in_changes_between_members_as_percent_of_their_mean_size": null}, "RPBE against r²SCAN+rVV10": {"on_each_member's_sign": {"agree": 2, "disagree": 0}, "on_each_pair's_order": {"agree": 0, "disagree": 0, "too_close_to_tell": 1}, "mean_difference": 0.11, "mean_absolute_difference_as_percent_of_the_mean_size": 5.0, "mean_absolute_difference_in_changes_between_members_as_percent_of_their_mean_size": null}}}, {"quantity": "the saddle's energy from the gas, in eV", "methods_and_checks": ["Plane-wave PAW DFT on slabs in the DFT code, with no zero-point terms. A learned potential proposed the structures, r²SCAN+rVV10 converged them, and any other method is a single point on those. This sort of step hasn't been checked against measurements. Where 17 of our saddles' energies from the gas were set against experiments, mostly for small molecules on silicon and metals, r²SCAN+rVV10 was off by 0.38 eV on average (70% of their mean size), and too low in 16. On the same structures the error was 0.30 eV (55%) in rev-vdW-DF2, 0.28 eV (51%) in RPBE. RPBE has no dispersion term, so can put a state that dispersion binds, as it does a large adsorbed molecule, far too high. The methods' agreement is therefore also counted without it. A value “on a cluster” is a hybrid's on the slab, corrected to the named method on a cluster that is cut from it, and so isn't independent of that hybrid's."], "members": [{"member": "Ge, at a surface Ge atom", "r²SCAN+rVV10": 1.82, "CCSD(T) on a cluster": 1.91, "HSE06-D3(BJ)": 1.7, "rev-vdW-DF2": 1.74, "RPBE": 2.29, "ωB97M-V": 1.84}, {"member": "Si, at a surface Si atom", "r²SCAN+rVV10": 1.84, "CCSD(T) on a cluster": 1.92, "HSE06-D3(BJ)": 1.72, "rev-vdW-DF2": 1.73, "RPBE": 2.3, "ωB97M-V": 1.84}], "agreement": {"margin": 0.03, "all methods but CCSD(T) on a cluster and RPBE": {"on_each_member's_sign": {"agree": 2, "disagree": 0}, "on_each_pair's_order": {"agree": 0, "disagree": 0, "too_close_to_tell": 1}}, "all methods": {"on_each_member's_sign": {"agree": 2, "disagree": 0}, "on_each_pair's_order": {"agree": 0, "disagree": 0, "too_close_to_tell": 1}}, "HSE06-D3(BJ) against r²SCAN+rVV10": {"on_each_member's_sign": {"agree": 2, "disagree": 0}, "on_each_pair's_order": {"agree": 0, "disagree": 0, "too_close_to_tell": 1}, "mean_difference": -0.12, "mean_absolute_difference_as_percent_of_the_mean_size": 6.6, "mean_absolute_difference_in_changes_between_members_as_percent_of_their_mean_size": null}, "rev-vdW-DF2 against r²SCAN+rVV10": {"on_each_member's_sign": {"agree": 2, "disagree": 0}, "on_each_pair's_order": {"agree": 0, "disagree": 0, "too_close_to_tell": 1}, "mean_difference": -0.095, "mean_absolute_difference_as_percent_of_the_mean_size": 5.2, "mean_absolute_difference_in_changes_between_members_as_percent_of_their_mean_size": null}, "ωB97M-V against r²SCAN+rVV10": {"on_each_member's_sign": {"agree": 2, "disagree": 0}, "on_each_pair's_order": {"agree": 0, "disagree": 0, "too_close_to_tell": 1}, "mean_difference": 0.01, "mean_absolute_difference_as_percent_of_the_mean_size": 0.5, "mean_absolute_difference_in_changes_between_members_as_percent_of_their_mean_size": null}, "CCSD(T) on a cluster against r²SCAN+rVV10": {"on_each_member's_sign": {"agree": 2, "disagree": 0}, "on_each_pair's_order": {"agree": 0, "disagree": 0, "too_close_to_tell": 1}, "mean_difference": 0.085, "mean_absolute_difference_as_percent_of_the_mean_size": 4.6, "mean_absolute_difference_in_changes_between_members_as_percent_of_their_mean_size": null}, "RPBE against r²SCAN+rVV10": {"on_each_member's_sign": {"agree": 2, "disagree": 0}, "on_each_pair's_order": {"agree": 0, "disagree": 0, "too_close_to_tell": 1}, "mean_difference": 0.465, "mean_absolute_difference_as_percent_of_the_mean_size": 25.4, "mean_absolute_difference_in_changes_between_members_as_percent_of_their_mean_size": null}}}, {"quantity": "the adsorption energy, in eV", "methods_and_checks": ["Plane-wave PAW DFT on slabs in the DFT code, with no zero-point terms. A learned potential proposed the structures, r²SCAN+rVV10 converged them, and any other method is a single point on those. This sort of step hasn't been checked against measurements. Where 17 of our saddles' energies from the gas were set against experiments, mostly for small molecules on silicon and metals, r²SCAN+rVV10 was off by 0.38 eV on average (70% of their mean size), and too low in 16. On the same structures the error was 0.30 eV (55%) in rev-vdW-DF2, 0.28 eV (51%) in RPBE. RPBE has no dispersion term, so can put a state that dispersion binds, as it does a large adsorbed molecule, far too high. The methods' agreement is therefore also counted without it. A value “on a cluster” is a hybrid's on the slab, corrected to the named method on a cluster that is cut from it, and so isn't independent of that hybrid's."], "members": [{"member": "Ge, at a surface Ge atom", "r²SCAN+rVV10": -0.37, "CCSD(T) on a cluster": -0.49, "HSE06-D3(BJ)": -0.56, "rev-vdW-DF2": -0.34, "RPBE": 0.36, "ωB97M-V": -0.51}, {"member": "Si, at a surface Si atom", "r²SCAN+rVV10": -0.34, "CCSD(T) on a cluster": -0.47, "HSE06-D3(BJ)": -0.53, "rev-vdW-DF2": -0.35, "RPBE": 0.39, "ωB97M-V": -0.49}], "agreement": {"margin": 0.03, "all methods but CCSD(T) on a cluster and RPBE": {"on_each_member's_sign": {"agree": 2, "disagree": 0}, "on_each_pair's_order": {"agree": 0, "disagree": 0, "too_close_to_tell": 1}}, "all methods": {"on_each_member's_sign": {"agree": 0, "disagree": 2}, "on_each_pair's_order": {"agree": 0, "disagree": 0, "too_close_to_tell": 1}}, "HSE06-D3(BJ) against r²SCAN+rVV10": {"on_each_member's_sign": {"agree": 2, "disagree": 0}, "on_each_pair's_order": {"agree": 0, "disagree": 0, "too_close_to_tell": 1}, "mean_difference": -0.19, "mean_absolute_difference_as_percent_of_the_mean_size": 53.5, "mean_absolute_difference_in_changes_between_members_as_percent_of_their_mean_size": null}, "rev-vdW-DF2 against r²SCAN+rVV10": {"on_each_member's_sign": {"agree": 2, "disagree": 0}, "on_each_pair's_order": {"agree": 0, "disagree": 0, "too_close_to_tell": 1}, "mean_difference": 0.01, "mean_absolute_difference_as_percent_of_the_mean_size": 5.6, "mean_absolute_difference_in_changes_between_members_as_percent_of_their_mean_size": null}, "ωB97M-V against r²SCAN+rVV10": {"on_each_member's_sign": {"agree": 2, "disagree": 0}, "on_each_pair's_order": {"agree": 0, "disagree": 0, "too_close_to_tell": 1}, "mean_difference": -0.145, "mean_absolute_difference_as_percent_of_the_mean_size": 40.8, "mean_absolute_difference_in_changes_between_members_as_percent_of_their_mean_size": null}, "CCSD(T) on a cluster against r²SCAN+rVV10": {"on_each_member's_sign": {"agree": 2, "disagree": 0}, "on_each_pair's_order": {"agree": 0, "disagree": 0, "too_close_to_tell": 1}, "mean_difference": -0.125, "mean_absolute_difference_as_percent_of_the_mean_size": 35.2, "mean_absolute_difference_in_changes_between_members_as_percent_of_their_mean_size": null}, "RPBE against r²SCAN+rVV10": {"on_each_member's_sign": {"agree": 0, "disagree": 2}, "on_each_pair's_order": {"agree": 0, "disagree": 0, "too_close_to_tell": 1}, "mean_difference": 0.73, "mean_absolute_difference_as_percent_of_the_mean_size": 205.6, "mean_absolute_difference_in_changes_between_members_as_percent_of_their_mean_size": null}}}, {"quantity": "the reaction energy, in eV", "methods_and_checks": ["Plane-wave PAW DFT on slabs in the DFT code, with no zero-point terms. A learned potential proposed the structures, r²SCAN+rVV10 converged them, and any other method is a single point on those. This sort of step hasn't been checked against measurements. Where 17 of our saddles' energies from the gas were set against experiments, mostly for small molecules on silicon and metals, r²SCAN+rVV10 was off by 0.38 eV on average (70% of their mean size), and too low in 16. On the same structures the error was 0.30 eV (55%) in rev-vdW-DF2, 0.28 eV (51%) in RPBE. RPBE has no dispersion term, so can put a state that dispersion binds, as it does a large adsorbed molecule, far too high. The methods' agreement is therefore also counted without it. A value “on a cluster” is a hybrid's on the slab, corrected to the named method on a cluster that is cut from it, and so isn't independent of that hybrid's."], "members": [{"member": "Ge, at a surface Ge atom", "r²SCAN+rVV10": -0.46, "CCSD(T) on a cluster": -0.5, "HSE06-D3(BJ)": -0.63, "rev-vdW-DF2": -0.49, "RPBE": 0.02, "ωB97M-V": -0.44}, {"member": "Si, at a surface Si atom", "r²SCAN+rVV10": -0.3, "CCSD(T) on a cluster": -0.34, "HSE06-D3(BJ)": -0.49, "rev-vdW-DF2": -0.36, "RPBE": 0.18, "ωB97M-V": -0.29}], "agreement": {"margin": 0.03, "all methods but CCSD(T) on a cluster and RPBE": {"on_each_member's_sign": {"agree": 2, "disagree": 0}, "on_each_pair's_order": {"agree": 1, "disagree": 0}}, "all methods": {"on_each_member's_sign": {"agree": 0, "disagree": 1, "too_close_to_tell": 1}, "on_each_pair's_order": {"agree": 1, "disagree": 0}}, "HSE06-D3(BJ) against r²SCAN+rVV10": {"on_each_member's_sign": {"agree": 2, "disagree": 0}, "on_each_pair's_order": {"agree": 1, "disagree": 0}, "mean_difference": -0.18, "mean_absolute_difference_as_percent_of_the_mean_size": 47.4, "mean_absolute_difference_in_changes_between_members_as_percent_of_their_mean_size": 12.5}, "rev-vdW-DF2 against r²SCAN+rVV10": {"on_each_member's_sign": {"agree": 2, "disagree": 0}, "on_each_pair's_order": {"agree": 1, "disagree": 0}, "mean_difference": -0.045, "mean_absolute_difference_as_percent_of_the_mean_size": 11.8, "mean_absolute_difference_in_changes_between_members_as_percent_of_their_mean_size": 18.8}, "ωB97M-V against r²SCAN+rVV10": {"on_each_member's_sign": {"agree": 2, "disagree": 0}, "on_each_pair's_order": {"agree": 1, "disagree": 0}, "mean_difference": 0.015, "mean_absolute_difference_as_percent_of_the_mean_size": 3.9, "mean_absolute_difference_in_changes_between_members_as_percent_of_their_mean_size": 6.3}, "CCSD(T) on a cluster against r²SCAN+rVV10": {"on_each_member's_sign": {"agree": 2, "disagree": 0}, "on_each_pair's_order": {"agree": 1, "disagree": 0}, "mean_difference": -0.04, "mean_absolute_difference_as_percent_of_the_mean_size": 10.5, "mean_absolute_difference_in_changes_between_members_as_percent_of_their_mean_size": 0.0}, "RPBE against r²SCAN+rVV10": {"on_each_member's_sign": {"agree": 0, "disagree": 1, "too_close_to_tell": 1}, "on_each_pair's_order": {"agree": 1, "disagree": 0}, "mean_difference": 0.48, "mean_absolute_difference_as_percent_of_the_mean_size": 126.3, "mean_absolute_difference_in_changes_between_members_as_percent_of_their_mean_size": 0.0}}}]}